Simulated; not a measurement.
{"subject": "Diffusion of one Cu adatom on Mo(110) with Ge in a quarter of its top layer", "series": ["Adatoms on Mo(110) with Ge in a quarter of its top layer, in which the adatom changes", "Cu adatoms on Mo(110), with a solute in a quarter of its top layer, in which the solute changes"], "substrate": "The cell has Mo₆₀Ge₄ and one adatom, in 10.89 × 10.89 Å at 109°, and is 22.2 Å high. It was cut from the bcc crystal (a = 3.143 Å in r²SCAN+rVV10), with close-packed rows along x, and its lowest 32 atoms are held. The added element's arrangement is a chosen model, p(2×2), and wasn't compared with others, such as mixed, clustered or misfitted ones. The clean slab was relaxed in each semilocal method, also from one random shake, which found nothing lower by over 0.02 eV. No other reconstruction was tried, whatever the real face does.", "method": {"r²SCAN+rVV10": "Plane-wave PAW in the DFT code, with a cutoff of 450 eV (the middle of a smooth one), 3 × 3 k-points centred on Γ, Gaussian smearing of 0.15 eV extrapolated to zero, and a dipole correction. Sites and saddles were run without spin, unless a test of each found a lower magnetic state. Each site and saddle is converged to 0.03 eV/Å on DFT's own forces, and each saddle's DFT curvature along its path is negative or nearly zero, unless a doubt says otherwise. Forces had an SCF tolerance of 1e-6 eV an atom, which is looser than the default. Each energy had the default, and the program's search for lower electronic states.", "PBEsol": "Converged in the same way at its own lattice constant (-0.4%), with a cutoff of 420 eV. Its points began at r²SCAN+rVV10's, and it had no search of its own for other sites or paths.", "RPBE": "Converged in the same way at its own lattice constant (+1.0%), with a cutoff of 420 eV. Its points began at r²SCAN+rVV10's, and it had no search of its own for other sites or paths.", "search": "The learned potential PET-MAD-S v1.6.0 and then PET-OMat-S v1.0.0, corrected to this case's 30 r²SCAN+rVV10 points, proposed the structures. From 14 unlike places it found 2 sites and traced 5 paths between sites, and 5 exchanges with one surface atom, of which DFT followed the lowest if it came within about 0.6 eV of the hops. Every energy here is DFT's, but which sites a saddle joins, and the stability of each point in other directions, rest on that corrected potential.", "left_out": "The energies have no zero-point or thermal part, and no spin–orbit coupling. The cell is neutral, and the surface has no defects but those named."}, "known_errors": ["No measurement on a strained, capped, alloyed or partly covered metal was compared. Against 87 measured barriers on flat faces, mostly of metals, r²SCAN+rVV10's median error is 26% (0.08 eV), more often too high than too low, which misses our mark of 20%. Between cases that share an adatom or a substrate and differ by over 0.1 eV, it has the right order in 169 of 186 pairs, with a mean error of 47% of the mean difference. The measurements have errors too, and those of different laboratories sometimes differ severalfold. On the 67 that all three have, the median errors are 25% in r²SCAN+rVV10, 26% in PBEsol and 19% in RPBE.", "Against 26 measured adsorption energies of metal atoms, nearly all on metals, r²SCAN+rVV10's median error is 26% (0.53 eV; always guessing the measured median gives 15%), and it binds too strongly in 21. That misses our mark of 10%.", "A harder search from other starts, begun on another potential, was made for 24 random cases of this sort. It changed none of 31 barriers by over 0.03 eV, and 2 more had a value in only one of the searches. Rearranged structures are only met by chance, and it met one over 0.1 eV below the usual search's lowest in 1 of those cases. In one its lowest site was 1.6 eV (20%) higher.", "In 15 random cases on flat metals, two more layers with a finer k-mesh and more vacuum changed barriers by a mean of 0.01 eV (2% of their mean size) and at most 0.03 eV, and adsorption energies by a mean of 0.04 eV (1% or less of their mean size) and at most 0.14 eV. In 1 case the larger cell gave no barrier. In one more the two cells' lowest sites were unlike structures, 2.8 eV apart.", "In 11 random cases on flat metals, a wider cell changed barriers by a mean of 0.01 eV (3% of their mean size) and at most 0.07 eV, and adsorption energies by a mean of 0.04 eV (1% of their mean size) and at most 0.11 eV. In one more the two cells' lowest sites were unlike structures, 1.1 eV apart."], "meanings": "An adsorption energy is from the clean slab and the free atom, and is negative where the atom binds. A barrier for hopping is the highest saddle on the lowest route that was found from the adatom's lowest site to a copy of it, less that site's energy. A structure counts as rearranged, and not as a site, if an atom of the slab has left its place, or if the adatom lies over 2 Å below where it would touch the slab from above (by covalent radii). In an exchange the adatom takes a surface atom's place, and that atom becomes the adatom. Its barrier also counts from the lowest site.", "energies_eV": {"barrier for hopping, in the easiest direction": {"r²SCAN+rVV10": 0.456, "PBEsol": 0.479, "RPBE": 0.461}, "barrier for exchange with a surface atom": {"r²SCAN+rVV10": 0.721, "PBEsol": 0.745, "RPBE": 0.791}, "adsorption energy": {"r²SCAN+rVV10": -3.42, "PBEsol": -3.441, "RPBE": -2.665}}, "agreement_between_methods": ["The barrier for hopping spans 0.023 eV among these 3 methods, or 5% of their mean size.", "The adsorption energy spans 0.776 eV among these 3 methods, or 24% of their mean size.", "Of the easiest hop and exchange, the easiest hop is lower in r²SCAN+rVV10, PBEsol and RPBE.", "They agree on the sign of each energy that more than one of them gives."], "rates_per_second": {"about": "At 25, 100, 250 and 400 °C, for crossing one copy of that saddle from the site that its barrier counts from, by transition-state theory with no tunnelling or recrossing. Every method takes r²SCAN+rVV10's prefactors, which treat the adatom alone, on a held slab, as a quantum harmonic oscillator. The prefactors haven't been checked against measurements, and an error of 0.1 eV in a barrier changes a rate 49-fold at 25 °C and 5.6-fold at 400 °C.", "hopping, in the easiest direction": {"prefactor": "1.6e12, 1.6e12, 1.6e12, 1.6e12 (from vibrations of 2.2, 2.8 and 5.1 THz at the site, and 3.4 and 5.5 THz across the saddle)", "r²SCAN+rVV10": "3.1e4, 1.1e6, 6.5e7, 6.2e8", "PBEsol": "1.3e4, 5.4e5, 3.9e7, 4.2e8", "RPBE": "2.6e4, 9.5e5, 5.8e7, 5.7e8", "fastest_over_slowest": "2.4, 2, 1.7, 1.5"}, "exchange with a surface atom": {"prefactor": "1.6e12, 1.6e12, 1.6e12, 1.6e12 (assumed to be that for hopping in the easiest direction, so these rates may be tenfold off or more)", "r²SCAN+rVV10": "1.0e0, 2.9e2, 1.8e5, 6.4e6", "PBEsol": "4.1e-1, 1.4e2, 1.1e5, 4.2e6", "RPBE": "6.8e-2, 3.3e1, 3.8e4, 1.9e6", "fastest_over_slowest": "15, 8.8, 4.7, 3.3"}}, "routes_in_r²SCAN+rVV10": {"barrier for hopping, in the easiest direction": "Routes of this height span the whole plane. On the corrected potential one of them has 2 moves, of 2.3 and 3.2 Å, and advances by (-1.8, 5.1) Å.", "barrier for exchange with a surface atom": "On the corrected potential the Ge atom that is pushed out ends 2.8 Å from where the adatom was."}, "sites_and_saddles_in_r²SCAN+rVV10": {"lowest site": {"place": "a threefold site", "nearest_neighbours_A": "3 Mo at 2.58", "height_over_the_clean_slab's_outermost_atom_A": 1.73, "most_displaced_atom_of_the_slab": "Mo, by 0.06 Å", "adatom's_Bader_charge_e": -0.24, "adatom's_Hirshfeld_moment_muB": 0.0, "change_in_the_work_function_eV": -0.16, "atoms_around_the_adatom_A": "Cu 0.00 0.00 0.00; Mo -0.45 -1.67 -1.91; Mo 1.43 0.98 -1.92; Mo -1.40 0.99 -1.94; Ge 2.28 -1.61 -1.74; Ge -3.18 -1.61 -1.74; Ge 0.46 3.53 -1.74; Mo 0.51 -0.36 -4.02"}, "saddle of the hop": {"energy_over_the_lowest_site_eV": 0.456, "place": "a short bridge", "nearest_neighbours_A": "1 Ge at 2.36, 1 Mo at 2.41", "height_over_the_clean_slab's_outermost_atom_A": 1.75, "most_displaced_atom_of_the_slab": "Ge, by 0.14 Å", "adatom's_Bader_charge_e": -0.13, "adatom's_Hirshfeld_moment_muB": 0.0, "change_in_the_work_function_eV": -0.12, "adatom's_rough_share_of_the_motion_along_the_path": 0.97, "atoms_around_the_adatom_A": "Cu 0.00 0.00 0.00; Ge 1.48 -0.01 -1.84; Mo -1.39 -0.03 -1.97; Mo 0.46 2.52 -1.94; Mo -0.44 -2.57 -1.95; Mo -2.27 2.54 -1.97; Mo 2.29 -2.61 -1.95"}, "saddle of the exchange": {"energy_over_the_lowest_site_eV": 0.721, "nearest_neighbours_A": "1 Ge at 2.22, 1 Mo at 2.52, 2 Mo at 2.54", "height_over_the_clean_slab's_outermost_atom_A": 0.78, "most_displaced_atom_of_the_slab": "Ge, by 1.42 Å, with its neighbours 1 Cu at 2.22, 1 Mo at 2.48, 2 Mo at 2.56 Å", "adatom's_Bader_charge_e": -0.34, "adatom's_Hirshfeld_moment_muB": 0.0, "change_in_the_work_function_eV": 0.13, "adatom's_rough_share_of_the_motion_along_the_path": 0.66, "atoms_around_the_adatom_A": "Cu 0.00 0.00 0.00; Ge -1.28 -1.81 0.02; Mo 1.33 1.89 -1.00; Mo -1.48 1.81 -1.01; Mo 2.20 -0.79 -1.00; Mo 0.31 0.43 -3.06; Mo -3.43 -0.85 -0.96; Mo 0.35 -3.52 -0.96; Mo 1.16 -2.10 -3.08; Mo -2.37 0.39 -3.08; Mo -1.52 -2.15 -3.05"}, "end of the exchange": {"nearest_neighbours_A": "1 Ge at 2.29, 1 Mo at 2.49, 2 Mo at 2.63, 1 Mo at 2.80, 1 Mo at 2.86, 2 Mo at 2.89, 2 Mo at 2.95", "height_over_the_clean_slab's_outermost_atom_A": -0.27, "most_displaced_atom_of_the_slab": "Ge, by 1.88 Å, with its neighbours 1 Cu at 2.29, 1 Mo at 2.57, 2 Mo at 2.65 Å", "place": "in the place of the atom that it pushed out", "adatom's_Bader_charge_e": -0.48, "adatom's_Hirshfeld_moment_muB": 0.0, "change_in_the_work_function_eV": 0.1, "atoms_around_the_adatom_A": "Cu 0.00 0.00 0.00; Ge -0.94 -1.33 1.61; Mo 0.76 1.07 -2.12; Mo -1.08 2.39 0.05; Mo 2.62 -0.22 0.05; Mo -1.11 -1.57 -2.04; Mo 1.65 2.33 0.01; Mo 0.68 -2.80 0.12; Mo -2.87 -0.30 0.12; Mo 1.57 -1.48 -2.01; Mo -1.92 0.98 -2.02; Mo -2.13 -3.01 0.07; Mo -0.23 3.64 -2.04; Mo 3.50 1.00 -2.04"}, "other site 1": {"energy_over_the_lowest_site_eV": 0.045, "place": "a long bridge (the lattice's own site)", "nearest_neighbours_A": "1 Ge at 2.38, 1 Mo at 2.51, 2 Mo at 2.75", "height_over_the_clean_slab's_outermost_atom_A": 1.53, "most_displaced_atom_of_the_slab": "Ge, by 0.26 Å", "adatom's_Bader_charge_e": -0.22, "adatom's_Hirshfeld_moment_muB": 0.0, "change_in_the_work_function_eV": -0.07, "atoms_around_the_adatom_A": "Cu 0.00 0.00 0.00; Ge 1.03 1.45 -1.59; Mo -1.04 -1.47 -1.74; Mo -1.79 1.21 -1.70; Mo 1.74 -1.29 -1.70; Mo -0.04 -0.06 -3.85"}}, "clean_surface": {"work_function_eV": {"r²SCAN+rVV10": 4.54, "PBEsol": 4.54, "RPBE": 4.27}, "top_layer's_d_band_centre_from_the_Fermi_level_eV": {"r²SCAN+rVV10": {"Mo": -0.21}}}, "free_atom": {"moment_muB": {"r²SCAN+rVV10": 1.0, "PBEsol": 1.0, "RPBE": 1.0}}, "run_times": ["r²SCAN+rVV10 relaxation of a bulk metal in the DFT code (1 atoms): 9 s on 8 vCPUs (AMD EPYC).", "r²SCAN+rVV10 relaxation of a clean slab (64 atoms): 378 s on 16 vCPUs (AMD EPYC).", "search for sites and paths on the learned potential PET-MAD-S v1.6.0 (65 atoms): 506 s on 8 vCPUs (AMD EPYC).", "r²SCAN+rVV10 single points that steer the search in the DFT code, 4 runs (65 atoms): 126 to 240 s each on 16 vCPUs (Intel Xeon, Intel Xeon 6975P-C).", "search for sites and paths on the learned potential PET-OMat-S v1.0.0, corrected to the DFT points so far, 3 runs (65 atoms): 253 to 272 s each on 8 vCPUs (AMD EPYC).", "r²SCAN+rVV10 points that settle a minimum, and its search for lower states, in the DFT code, 3 runs (65 atoms): 546 to 1,459 s each on 16 vCPUs (AMD EPYC, Intel Xeon).", "r²SCAN+rVV10 points that settle a saddle, and its search for lower states, in the DFT code, 2 runs (65 atoms): 1,509 to 1,607 s each on 16 vCPUs (Intel Xeon).", "r²SCAN+rVV10 single point of a clean slab, with the search for lower states, in the DFT code (64 atoms): 569 s on 16 vCPUs (AMD EPYC).", "r²SCAN+rVV10 states of a free atom in the DFT code (1 atoms): 31 s on 8 vCPUs (AMD EPYC).", "r²SCAN+rVV10 single points for the adatom's vibrations in the DFT code, 2 runs (65 atoms): 483 to 596 s each on 16 vCPUs (Intel Xeon).", "PBEsol relaxation of a bulk metal in the DFT code (1 atoms): 7 s on 8 vCPUs (AMD EPYC).", "PBEsol relaxation of a clean slab, 2 runs (64 atoms): 33 to 381 s each on 16 vCPUs (AMD EPYC, Intel Xeon).", "PBEsol single point of a clean slab, with the search for lower states, in the DFT code (64 atoms): 293 s on 16 vCPUs (AMD EPYC).", "PBEsol states of a free atom in the DFT code (1 atoms): 11 s on 8 vCPUs (AMD EPYC).", "PBEsol points that settle a minimum, and its search for lower states, in the DFT code, 2 runs (65 atoms): 407 to 706 s each on 16 vCPUs (Intel Xeon, Intel Xeon 6975P-C).", "PBEsol points that settle a saddle, and its search for lower states, in the DFT code, 2 runs (65 atoms): 331 to 460 s each on 16 vCPUs (AMD EPYC 9755, Intel Xeon).", "RPBE relaxation of a bulk metal in the DFT code (1 atoms): 7 s on 8 vCPUs (AMD EPYC).", "RPBE relaxation of a clean slab, 2 runs (64 atoms): 39 to 376 s each on 16 vCPUs (AMD EPYC).", "RPBE single point of a clean slab, with the search for lower states, in the DFT code (64 atoms): 335 s on 16 vCPUs (AMD EPYC).", "RPBE states of a free atom in the DFT code (1 atoms): 11 s on 8 vCPUs (AMD EPYC).", "RPBE points that settle a minimum, and its search for lower states, in the DFT code, 2 runs (65 atoms): 483 to 947 s each on 16 vCPUs (Intel Xeon).", "RPBE points that settle a saddle, and its search for lower states, in the DFT code, 2 runs (65 atoms): 310 to 774 s each on 16 vCPUs (AMD EPYC, Intel Xeon)."]}